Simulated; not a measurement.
{"formula": "CaSeO4", "space_group": "Cmce", "property": "lattice thermal conductivity", "of": {"temperature_K": 300}, "method": {"name": "the phonons' Boltzmann equation with three-phonon, four-phonon and isotope scattering, and wave-like tunnelling between branches, on forces from r²SCAN", "program": "The DFT code, phono3py 4.13 and FourPhonon 1.3, with our own scripts for the force constants", "known_error": "In our test of r²SCAN near 300 K on 44 crystals that are bonded in three dimensions, it lay typically 13% above single crystals' measured values and 50% above polycrystals', and one in ten was off by a factor of 2."}, "notes": ["The crystal is taken as perfectly ordered, and any mixing of its elements on one kind of site, as in a solid solution, would usually lower the conductivity, and greatly if their masses differ widely.", "The conductivity is a mean over directions, for the perfect lattice as it is at 0 K, whether or not that survives to this temperature.", "The force constants were fitted to the forces in 58 randomly displaced supercells, with Born charges found by perturbation theory with r²SCAN.", "The strongest bonds set the cubic forces' share, which says little of a loosely held atom.", "The carriers' medians are weighted by the heat that each mode carries, and that of the free path needn't be the product of the other two. These medians follow whichever modes still carry the heat, so more scattering can raise them.", "Branches are counted from the lowest at each wavevector.", "The phonons' mesh has 294 wavevectors, and a listed mode's share of the heat is that of all its equivalent wavevectors together. The modes nearest Γ also stand for the longer waves that the mesh misses, so their shares, and those of the lowest frequencies, depend on the mesh.", "Tunnelling between branches is in the conductivity, and is left out of the shares of the heat and of the medians.", "The grains' walls are taken to scatter every phonon. The values by axis within one grain have the bulk crystal's tunnelling.", "An element's sites are numbered in the order in which the structure lists them.", "Wavevectors q are in the reciprocal axes of the conventional cell. After ≡ comes the shortest equivalent one.", "The remaining notes are on the crystal's structure and ground state.", "The gap in r²SCAN is typically 20 to 30% too narrow, by our tests."], "values": {"conductivity_W_per_m_K": 3.7, "conductivity_by_axis_W_per_m_K": {"a": 4.1, "b": 2.9, "c": 4.2}, "isotopically_pure_conductivity_W_per_m_K": 3.8, "conductivity_in_100_nm_grains_W_per_m_K": 3.0, "conductivity_by_axis_within_one_100_nm_grain_W_per_m_K": {"a": 3.3, "b": 2.3, "c": 3.4}, "frequency_below_which_heat_is_carried_in_100_nm_grains_cm-1": {"50%": 71, "90%": 197}, "percent_of_heat_by_the_lowest_three_branches_in_100_nm_grains": 58, "lattice_thermal_diffusivity_mm2_per_s": 1.7, "isochoric_heat_capacity_MJ_per_m3_K": 2.22, "heat_carriers": {"median_free_path_nm": 18, "median_speed_km_per_s": 2.9, "median_lifetime_ps": 5.7, "percent_of_heat_capacity_that_carries_half_the_heat": 1.5}, "frequency_below_which_heat_is_carried_cm-1": {"50%": 61, "90%": 172}, "percent_of_heat_by_frequency_cm-1": {"0 to 25": 11, "25 to 50": 24, "50 to 75": 26, "75 to 100": 15, "100 to 125": 6, "125 to 150": 5, "150 to 175": 3, "175 to 200": 2, "200 to 225": 2, "225 to 250": 1, "over 250": 5}, "percent_of_heat_by_branch": {"1": 27, "2": 22, "3": 17, "4": 8, "5": 2, "6": 1, "7 to 72": 24}, "modes_that_carry_the_most_heat": [{"branch": 1, "at": "q = (0, 1/3, 1/7)", "equivalent_wavevectors": 4, "frequency_cm-1": 27, "speed_km_per_s": 3.0, "lifetime_ps": 33, "percent_of_heat": 2.4}, {"branch": 2, "at": "q = (1/7, 0, 0)", "equivalent_wavevectors": 2, "frequency_cm-1": 21, "speed_km_per_s": 3.2, "lifetime_ps": 56, "percent_of_heat": 2.3}, {"branch": 2, "at": "q = (0, 0, 1/7)", "equivalent_wavevectors": 2, "frequency_cm-1": 25, "speed_km_per_s": 3.2, "lifetime_ps": 45, "percent_of_heat": 2.3}, {"branch": 3, "at": "q = (1/7, 1/3, 1/7)", "equivalent_wavevectors": 8, "frequency_cm-1": 65, "speed_km_per_s": 4.8, "lifetime_ps": 6.3, "percent_of_heat": 2.1}, {"branch": 3, "at": "q = (1/7, 0, 1/7)", "equivalent_wavevectors": 4, "frequency_cm-1": 59, "speed_km_per_s": 5.6, "lifetime_ps": 7.4, "percent_of_heat": 1.8}, {"branch": 3, "at": "q = (1/7, 0, 0)", "equivalent_wavevectors": 2, "frequency_cm-1": 41, "speed_km_per_s": 6.0, "lifetime_ps": 12, "percent_of_heat": 1.7}, {"branch": 1, "at": "q = (1/7, 1/3, 0)", "equivalent_wavevectors": 4, "frequency_cm-1": 32, "speed_km_per_s": 3.0, "lifetime_ps": 20, "percent_of_heat": 1.5}, {"branch": 3, "at": "q = (1/7, 1/3, 0)", "equivalent_wavevectors": 4, "frequency_cm-1": 48, "speed_km_per_s": 4.7, "lifetime_ps": 8.5, "percent_of_heat": 1.5}], "heat_capacity_weighted_anharmonic_linewidth_percent_of_frequency": 2.4, "cubic_forces_at_classical_thermal_displacements_percent_of_harmonic": 15, "four_phonon_percent_of_heat_carrying_phonons_scattering": 12, "tunnelling_percent_of_conductivity": 11}, "structure": {"cell": {"a": 7.204, "b": 14.414, "c": 6.376}, "sites": [["Ca", "8f", 0, 0.1247, 0.1204], ["Se", "8f", 0, 0.1233, 0.6165], ["O", "8f", 0, 0.0389, 0.7899], ["O", "8f", 0, 0.2184, 0.759], ["O", "16g", 0.1786, 0.1192, 0.4563]], "relaxed_in": "r²SCAN", "starting_structure": "a calculated one from the Materials Project"}, "ground_state": {"method": "r²SCAN", "program": "dft", "energy_above_hull_meV_per_atom": 0, "magnetic_order": "none"}, "notes_on_the_results": {"notes": ["The conductivity would be 16% higher without four-phonon scattering, and 1% higher in the relaxation-time approximation.", "Our own correction for the longest sound waves, which phono3py's mesh samples poorly, gives 10% of the conductivity.", "Tunnelling isn't calculated again for the mean values without four-phonon scattering, with one isotope of each element and in grains, but is held at 0.41 W/(m K).", "By the fitted force constants, the lowest optical mode at Γ is 57 cm⁻¹, moving the atoms mostly along a, with 44% of its kinetic energy on Se, 33% on O (16% on O3) and 23% on Ca; and the lowest mode of the waves that double the cell, at the zone-boundary point q = (1, 0, 0) ≡ (0, 1, 0), is 34 cm⁻¹, moving the atoms mostly along a, with 42% of its kinetic energy on Se, 35% on O (17% on O3 and 14% on O2) and 23% on Ca. Under 40 cm⁻¹ the fit can be off by tens of cm⁻¹, and can hide a weak instability.", "A separate calculation of its harmonic spectrum, by frozen waves, found no imaginary mode at its own wavevectors."]}, "run_times": {"this_property": ["Drawing of randomly displaced supercells: 2 s on 4 vCPUs (Intel Xeon).", "r²SCAN single point, 60 runs: from 7 s (96 atoms, 2 k-points) to 49 s (120 atoms, 4 k-points) on 16 vCPUs, summing to 17 min.", "r²SCAN single point, 2 runs (72 atoms, 2 k-points): 28 to 29 s each on 4 vCPUs (AMD EPYC).", "r²SCAN DFPT permittivity and Born charges with their ground state (24 atoms, 36 k-points, further k-points of its own for the field's response): 11 s on 16 vCPUs (AMD EPYC).", "phono3py and FourPhonon, phonon Boltzmann transport with three-phonon scattering and randomly sampled four-phonon processes, after a fit of force constants to given forces (24 atoms, 294 three-phonon q-points): 5.1 min on 16 vCPUs (Intel Xeon).", "Together these used 6.0 vCPU-hours."]}}